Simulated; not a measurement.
{"formula": "SrNi3Rh4O12", "space_group": "Im-3", "property": "magnetic ground state among collinear orders", "method": {"name": "r²SCAN+U (U = 2.4 eV on Ni)", "program": "dft", "known_error": "On oxides and halides with a U in our tests, it told rightly whether a magnet has a net moment or is an antiferromagnet in 158 of 184, missed measured ordered moments by 0.3 μB on average, and gave an order to 10 of 11 that really have none. Its competing phases and elements may have used any of our builds. Put on one zero, their energies agreed within 0.13 meV per atom in nine of ten, but about one magnetic run in fifty ended in another state."}, "notes": ["The moments are spins alone, and a site's is that within a sphere whose radius is about 0.4 of its atom's shortest bond. That holds only a third to three quarters of a 4d or 5d ion's spin.", "The polarisation is averaged over about 0.1 eV."], "caution": "Some of these results are doubtful; see the notes after them.", "values": {"magnetic_order": "ferrimagnetic", "kind_of_order_is_decided_in_this_method": false, "net_moment_μB_per_formula_unit": 2.0, "magnetisation_T": 0.11, "site_moments_μB": {"Ni": 1.47, "Rh": -0.36, "O": -0.09}, "spin_polarisation_at_fermi_level_percent": 100, "whole_band_gap_of_the_insulating_spin_eV": 1.11, "list_of_orders": [{"order": "the ground state's order (spins opposed in all of the Ni–Rh pairs at 3.24 Å, none of the Ni–Ni pairs at 3.74 Å and none of the Rh–Rh pairs at 3.74 Å)", "energy_meV_per_magnetic_atom": -5.7}, {"order": "spins opposed in 2/3 of the Ni–Rh pairs at 3.24 Å, 2/3 of the Ni–Ni pairs at 3.74 Å and none of the Rh–Rh pairs at 3.74 Å", "energy_meV_per_magnetic_atom": -4.2}, {"order": "spins opposed in 1/3 of the Ni–Rh pairs at 3.24 Å, 2/3 of the Ni–Ni pairs at 3.74 Å and none of the Rh–Rh pairs at 3.74 Å", "energy_meV_per_magnetic_atom": -2.6}, {"order": "parallel spins", "energy_meV_per_magnetic_atom": 0}]}, "structure": {"cell": {"a": 7.464}, "sites": [["Sr", "2a", 0, 0, 0], ["Ni", "6b", 0, 0.5, 0.5], ["Rh", "8c", 0.25, 0.25, 0.25], ["O", "24g", 0, 0.1777, 0.3117]], "relaxed_in": "r²SCAN+U (U = 2.4 eV on Ni)", "starting_structure": "a calculated one from the Open Quantum Materials Database"}, "ground_state": {"method": "r²SCAN+U", "program": "dft", "energy_above_hull_meV_per_atom": 87}, "notes_on_the_results": {"notes": ["By their coarse meshes of k-points, the list's energies can be several meV off.", "The magnetic order is undecided, since the lowest states are too close to rank with confidence. One of them has a net moment of 1.4 μB per formula unit, and the values are for another. Spins are opposed in all of the Ni–Rh pairs at 3.23 Å and in none of the Ni–Ni pairs at 3.73 Å.", "This is the lowest state found from 15 collinear starts. The list's distances and energies, per Ni or Rh atom, are from rougher runs with fewer k-points, on the structure relaxed from parallel spins. With the two compared states relaxed and with the full k-points, this state lies 6.5 meV per Ni or Rh atom below parallel spins. The list leaves out further states, from +8.7 up.", "The electrons with a U may settle in several states, and this is the lowest that a search found in this cell.", "It is a half-metal, with its gap in the minority spin.", "The crystal comes out as a metal with its U, which suits insulators: a U favours moments, and an order of charges or orbitals that would open a gap can be missed.", "The ground state leaves out spin–orbit coupling, which is strong on Rh, and can change or remove the moments, and with them the order and any gap."]}}